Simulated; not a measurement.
{"formula": "CrVS3", "space_group": "P2_1/m", "property": "Bader charges", "method": {"name": "r²SCAN, with Bader's analysis of the density", "program": "our DFT code", "known_error": "In our tests on over 100 crystals, our DFT code's and VASP's mean charges of an element differed by 0.01 e in the median, and by about 0.3 e at most, in perchlorates, where our DFT code's match a calculation with all the electrons."}, "notes": ["Sites are numbered by element in the order of the structure's list, and are given only where an element's atoms differ by 0.05 e or more.", "A Bader charge is not an oxidation state: in a salt it's usually smaller, and in an alloy it also counts how the atoms share the space.", "Our own script averages the atoms' charges, and gives any maximum of the density on a bond between two like atoms of a non-metal or metalloid to those atoms.", "The remaining notes are on the crystal's structure and ground state.", "r²SCAN can choose the wrong magnetic order, or give one to a crystal that really has none."], "caution": "The crystal's structure or ground state is in some doubt; see the notes after the results.", "structure": {"cell": {"a": 6.064, "b": 3.474, "c": 8.559, "beta": 104.83}, "sites": [["Cr", "2e", 0.2362, 0.25, 0.4884], ["V", "2e", 0.3805, 0.25, 0.8586], ["S", "2e", 0.5352, 0.25, 0.3413], ["S", "2e", 0.7523, 0.25, 1.0028], ["S", "2e", 0.9859, 0.25, 0.6616]], "relaxed_in": "r²SCAN", "starting_structure": "a calculated one from the Alexandria database"}, "values": {"mean_charges_e": {"Cr": 1.39, "V": 1.48, "S": -0.96}, "charges_of_unlike_sites_e": {"S1": -1.07, "S2": -0.88, "S3": -0.92}, "mean_basin_volumes_Å3": {"Cr": 9.6, "V": 9.6, "S": 22.7}}, "ground_state": {"method": "r²SCAN", "program": "our DFT code", "energy_above_hull_meV_per_atom": 11, "magnetic_order": "antiferromagnetic"}, "notes_on_the_results": {"notes": ["The remaining notes are on the crystal's structure and ground state.", "Without a U, the gap in r²SCAN of a compound with moments on an open d shell can be several times too narrow."]}, "run_times": {"this_property": ["Our DFT code, r²SCAN single point with Bader charges (20 atoms, 120 k-points, spin-polarised): 24 s on 16 vCPUs (AMD EPYC)."]}}